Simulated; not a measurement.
{"formula": "Ba6SbB3S12", "space_group": "P2_1/c", "property": "the gap in a hybrid made for molecules, with unscreened exchange at long range", "method": {"name": "a long-range corrected hybrid, starting from the crystal as relaxed in r²SCAN+rVV10", "program": "dft", "settings": {"hybrid": "LC-wPBE"}, "run_in": "LC-ωPBE", "as_run": ["The DFT code calculated the crystal as relaxed in r²SCAN+rVV10, with no atom moved, in LC-ωPBE, which has no exact exchange at short range and 100% at long range, on PBE."], "in_general": "CAM-B3LYP (Yanai et al., 2004) and LC-ωPBE (Vydrov and Scuseria, 2006) lack a crystal's screening. Spin–orbit coupling and zero-point motion are left out. Allowing for those, in our tests CAM-B3LYP's gaps were 1 to 3 eV too wide in semiconductors and main-group oxides, and LC-ωPBE's 4 to 5, reaching 5 and 7 with partly filled d shells. CAM-B3LYP was within about 1 eV in alkali halides and alkaline-earth fluorides. The DFT code gives the levels and the moments. Our own scripts find the band edges, taking levels between the k-mesh's points from a like hybrid of shorter range."}, "notes": ["The DFT code calculated the crystal as relaxed in r²SCAN+rVV10, with no atom moved, in LC-ωPBE, which has no exact exchange at short range and 100% at long range, on PBE."], "values": {"band_gap_by_LC-ωPBE_in_eV": 8.09}, "structure": {"cell": {"a": 12.895, "b": 21.103, "c": 8.396, "beta": 101.65}, "sites": [["Ba", "4e", 0.0121, 0.1588, 0.3728], ["Ba", "4e", 0.1091, 0.6316, 0.658], ["Ba", "4e", 0.2642, 0.0825, 0.0585], ["Ba", "4e", 0.2694, 0.0129, 0.5495], ["Ba", "4e", 0.3678, 0.6376, 0.4047], ["Ba", "4e", 0.485, 0.6669, 0.9702], ["Sb", "4e", 0.2607, 0.248, 0.2368], ["B", "4e", 0.0568, 0.0056, 0.7688], ["B", "4e", 0.2357, 0.7201, 0.0274], ["B", "4e", 0.471, 0.5315, 0.7335], ["S", "4e", 0.0784, 0.0194, 0.2382], ["S", "4e", 0.0922, 0.0849, 0.71], ["S", "4e", 0.1119, 0.2046, 0.0369], ["S", "4e", 0.1317, 0.7384, 0.3929], ["S", "4e", 0.1654, 0.5483, 0.3458], ["S", "4e", 0.2301, 0.6343, 0.0315], ["S", "4e", 0.2636, 0.1536, 0.4172], ["S", "4e", 0.3359, 0.5566, 0.7295], ["S", "4e", 0.3447, 0.7397, 0.6598], ["S", "4e", 0.4096, 0.2062, 0.1272], ["S", "4e", 0.4344, 0.4113, 0.315], ["S", "4e", 0.4939, 0.5493, 0.2042]], "relaxed_in": "r²SCAN+rVV10", "starting_structure": "a measured one from the Crystallography Open Database"}, "notes_on_the_results": {"notes": ["Band gap (LC-ωPBE): 8.09 eV, indirect, from a point near k = (0.23, 0, −0.39) to the zone-boundary point k = (0.5, 0, 0). The least direct gap is 8.14 eV, at a point near k = (0.15, 0, −0.16). r²SCAN+rVV10's own gap is 2.81 eV, and direct. Here k is in the reciprocal axes of the conventional cell."]}, "run_times": {"this_calculation": ["LC-ωPBE single point (88 atoms, 3 k-points): 11 min on 32 vCPUs (AMD EPYC).", "The DFT code, double-range-separated hybrid single point with band energies (88 atoms, 3 k-points, bands at 3 k-points): 79 min on 32 vCPUs (AMD EPYC).", "Together these used 48 vCPU-hours."]}}